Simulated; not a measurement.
{"formula": "Hf3Fe2Pd", "space_group": "P4/mmm", "property": "plasma frequency and Fermi velocity", "method": {"name": "r²SCAN", "program": "Our DFT code and BoltzTraP2 26.3.1", "known_error": "In our tests on 28 metals, its plasma frequencies missed the measured ones by 13% in the median and were mostly too high, most of all in the magnets Fe and FeSn, at 1.7 and 2.6 times the measured."}, "notes": ["BoltzTraP2 interpolated the bands from 198 irreducible k-points. The sums over the Fermi surface are at 300 K, without spin–orbit coupling. The plasma frequency is Drude's, unscreened. All electrons are taken to have one mean free path λ, which isn't calculated. Correlations that make electrons heavier are left out.", "These are the figures of the magnetic order that is given, and can change much with that order.", "The remaining notes are on the crystal's structure and ground state.", "r²SCAN puts the magnetic metals Cr, Fe and Co too low in energy beside many of their compounds, so one that has been made can seem unstable, most of all where that element is among its competing phases.", "r²SCAN can give a metal moments that are too large, or that the real one lacks, and can choose the wrong order."], "values": {"plasma_frequency_eV": 4.58, "rms_fermi_velocity_1e5_m_per_s": 5.21, "resistivity_times_mean_free_path_1e-16_ohm_m2": 12.6, "lowest_plasma_frequency_eV": 4.37, "highest_plasma_frequency_eV": 4.68, "resistivity_times_mean_free_path_along_best_axis_1e-16_ohm_m2": 11.8, "resistivity_times_mean_free_path_along_worst_axis_1e-16_ohm_m2": 14.6, "spin_polarisation_of_current_percent": 51}, "structure": {"cell": {"a": 3.202, "c": 9.686}, "sites": [["Hf", "1a", 0, 0, 0], ["Hf", "2g", 0, 0, 0.3187], ["Fe", "2h", 0.5, 0.5, 0.1677], ["Pd", "1d", 0.5, 0.5, 0.5]], "relaxed_in": "r²SCAN", "starting_structure": "a calculated one from the Alexandria database"}, "ground_state": {"method": "r²SCAN", "program": "our DFT code", "energy_above_hull_meV_per_atom": 64, "magnetic_order": "ferromagnetic"}, "repeats": [{"of": "a sum over the Fermi surface", "report": ["Fermi surface at 300 K, on the structure that our DFT code relaxed, by BoltzTraP2 on VASP's bands in r²SCAN without spin–orbit coupling.", "The plasma frequency is 4.84 eV in the ab plane and 4.41 along c, with a root mean square of 4.71. The root-mean-square velocity is 5.35 × 10⁵ m/s.", "With one mean free path for all electrons, the resistivity times that path is 11.5 × 10⁻¹⁶ Ω m² in the ab plane and 14.0 along c, with a harmonic mean of 12.2.", "The mean plasma frequency is 4.13 eV for the majority spin and 2.26 eV for the minority spin, which add in squares. In this sum the two have 0.33 and 0.16 states per eV and atom, with root-mean-square velocities of 5.71 and 4.51 × 10⁵ m/s. With one relaxation time, the current's spin polarisation is 54%, in favour of the majority spin.", "Each run chooses its own uniform k-mesh, which here has 15,876 points, so part of any difference from another run may be the mesh's."], "run_times": {"this_calculation": ["BoltzTraP2, band interpolation and Boltzmann transport, 4 runs (6 atoms, 14 bands): from 9 s (198 irreducible k-points) to 27 s (1,265 irreducible k-points) on 4 vCPUs (AMD EPYC), summing to 56 s."]}}], "notes_on_the_results": {"notes": ["The plasma frequency is 4.68 eV in the ab plane and 4.37 along c, with a root mean square of 4.58.", "The resistivity times λ is 11.8 × 10⁻¹⁶ Ω m² in the ab plane and 14.6 along c, with a harmonic mean of 12.6.", "The mean plasma frequency is 3.98 eV for the majority spin and 2.27 eV for the minority spin, which add in squares. In these sums the two spins have 0.33 and 0.16 states per eV and atom, with root-mean-square velocities of 5.56 and 4.45 × 10⁵ m/s. With one relaxation time, the current's spin polarisation is 51%, in favour of the majority spin."]}, "run_times": {"this_property": ["Our DFT code, r²SCAN single point with band energies, 3 runs (6 atoms, 968 k-points, spin-polarised): from 16 s (bands at 198 k-points) to 47 s (bands at 320 k-points) on 16 vCPUs (Intel Xeon), summing to 86 s.", "BoltzTraP2, band interpolation and Boltzmann transport, 2 runs (6 atoms, 14 bands): 12 s (84 irreducible k-points) and 13 s (198 irreducible k-points) on 4 vCPUs (AMD EPYC).", "Together these used 25 vCPU-minutes."]}}